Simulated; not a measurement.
{"material": "CrPt₃ on β-Ga₂O₃(100)", "family": "contacts to zinc oxide and gallium oxide", "design": {"semiconductor": "beta-Ga2O3", "face": "(100)", "contact": "CrPt3"}, "name": "CrPt₃ on β-Ga₂O₃(100)", "semiconductor": "beta-Ga2O3", "semiconductor_face": "(100)", "contact": "CrPt3", "contact_structure": "relaxed from COD 1524103", "contact_space_group": "Pm-3m", "spin": "collinear, started from parallel moments", "terminating_element": null, "segregated_element": null, "method": "Periodic cells of alternating semiconductor and contact, each with two interfaces and its own orientation of the contact, which takes the strain. The learned potential PET-MAD chose each cell's endings and arrangement. The DFT code then relaxed all but the semiconductor's middle in r²SCAN (PAW, 480 eV). A barrier joins r²SCAN's Fermi level to the bulk's HSE06 band edges through the electrostatic potential in that middle. It and the interface energy are means of the cell's two interfaces. The interface energy is against the bulk semiconductor and the strained contact, whose strain energy is r²SCAN's, at the chemical potentials given, which are in the middle of any range that is left free, and against the pure element for any added atoms. What any stress in that crystal adds to their difference is taken out. The comparison with measurements doesn't test that strain energy. The interface energy with no reservoir has each cell at the potentials that favour it least, of those that the two crystals allow. A relaxation has settled once its forces are under 0.12 eV/Å and the next step promises under 0.03 eV, or once they are under 0.35 eV/Å and two steps have gained under 0.03 eV.", "check_against_measurements": {"summary": "This method failed its comparison with measurements on such contacts. Against published electron barriers of 28 contacts on ZnO and β-Ga₂O₃, it was 0.57 eV off (root mean square), and 0.28 eV too low on average. The difference between two contacts was 0.75 eV off, which is worse than the 0.25 eV of predicting none, as it makes barriers vary with the metal far more than measured ones do. Compounds and interface energies are unchecked. That comparison came before the search was made to favour stoichiometric faces, and a rerun of most of its cases was still worse than predicting none. The calculated gaps of ZnO and β-Ga₂O₃ are only 2.50 and 4.19 eV, against a measured 3.35 (as quoted in Allen's thesis, University of Canterbury, 2008) and 4.88 (as quoted by Mock et al., Physical Review B 96, 245205, 2017), so hole barriers are probably too low. So these values are this method's, and aren't known to be a real contact's.", "properties": {}}, "notes": ["every interface is clean and at 0 K; the search lets the outer 3 to 4 Å of each crystal mix, which for a reactive metal can take up most or all of the contact, as that may be only 11 Å thick", "the search is short and can miss the lowest arrangement, and the barriers have no image lowering or band bending", "the k-mesh is shifted to leave out the zone's centre, so states at a band's very edge aren't sampled; a negative barrier means that the Fermi level lies in the band, and its size is rough", "in choosing the cells, any more or less O than a stoichiometric face has was priced at whichever end of the semiconductor's range of chemical potentials favours it least"], "caution": "Some of these results are doubtful; see the notes after them.", "electron_barrier_eV": 1.15, "hole_barrier_eV": 3.04, "hse06_band_gap_eV": 4.19, "interface_energy_J_per_m2": 2.16, "interface_energy_with_no_reservoir_J_per_m2": 2.48, "values_are": "means over the cells", "cells_without_a_result": 0, "barrier_standard_error_eV": 0.19, "barrier_standard_error_is": "from the 0.27 eV by which such a contact's cells usually scatter", "chemical_potentials_against_the_elements_eV": {"Ga": -2.61, "O": -1.74, "Cr": -0.8, "Pt": -0.27}, "cells": [{"contact_face": "(111)", "contact_strains_percent": [5.4, -4.5], "area_angstrom2": 52.9, "formula": "Cr12Ga48O72Pt44", "electron_barrier_eV": 1.08, "hole_barrier_eV": 3.11, "interface_energy_J_per_m2": 2.04, "k_mesh": [6, 4, 1], "largest_force_eV_per_angstrom": 0.072, "relaxation_settled": true, "thickest_mixed_layer_angstrom": 0.0, "contact_atoms": 56, "contact_atoms_over_3.6_angstrom_from_the_semiconductors": 40, "structure_from_the_learned_potential": {"lattice_angstrom": [[0.0, 5.808, 0.0], [-9.115, 0.0, 0.0], [4.546, 1.575, 40.168]], "species": ["Cr", "Pt", "Cr", "Pt", "Pt", "Pt", "Pt", "Pt", "Pt", "Pt", "Pt", "Pt", "Pt", "Pt", "Pt", "Cr", "O", "Ga", "O", "O", "Ga", "O", "O", "O", "Ga", "Ga", "Ga", "Ga", "O", "O", "O", "O", "O", "O", "Ga", "Ga", "Ga", "Ga", "Ga", "Ga", "O", "O", "O", "O", "O", "O", "O", "O", "O", "O", "O", "O", "Ga", "Ga", "Ga", "Ga", "Ga", "Ga", "O", "O", "O", "O", "O", "O", "Ga", "Ga", "Ga", "Ga", "Ga", "Ga", "O", "O", "O", "O", "O", "O", "O", "O", "O", "O", "O", "O", "Ga", "Ga", "Ga", "Ga", "Ga", "Ga", "O", "O", "O", "O", "O", "O", "Ga", "Ga", "Ga", "Ga", "Ga", "Ga", "O", "O", "O", "O", "O", "O", "O", "O", "O", "O", "O", "O", "Ga", "Ga", "Ga", "Ga", "Ga", "Ga", "O", "O", "O", "O", "O", "O", "Ga", "Ga", "Ga", "Ga", "O", "O", "O", "Ga", "O", "Ga", "O", "O", "Cr", "Pt", "Pt", "Pt", "Pt", "Pt", "Pt", "Pt", "Pt", "Pt", "Pt", "Pt", "Pt", "Cr", "Pt", "Cr", "Cr", "Pt", "Pt", "Pt", "Cr", "Pt", "Pt", "Pt", "Cr", "Pt", "Pt", "Pt", "Cr", "Pt", "Pt", "Pt", "Cr", "Pt", "Pt", "Pt", "Cr", "Pt", "Pt", "Pt"], "cartesian_positions_angstrom": [[-1.411, 1.437, -15.588], [-8.27, -0.022, -15.765], [-5.976, 4.364, -15.55], [-8.191, 2.874, -15.754], [-5.974, 1.369, -15.776], [-3.687, 5.737, -15.74], [-1.43, 4.265, -15.731], [-3.732, 2.872, -15.719], [-2.15, 0.097, -13.552], [-8.997, 1.475, -13.549], [-6.674, 0.006, -13.532], [-6.513, 2.822, -13.515], [-2.288, 2.808, -13.485], [-4.425, 4.489, -13.446], [-8.986, 4.288, -13.384], [-4.456, 1.252, -13.048], [-4.462, 1.455, -11.189], [-6.182, 3.018, -10.932], [-4.522, 4.126, -10.972], [-7.65, 1.674, -10.969], [-2.959, 2.925, -10.825], [-1.478, 1.666, -10.869], [-7.663, 4.272, -10.877], [-1.52, 4.248, -10.875], [-0.022, 2.971, -10.757], [-4.54, -0.069, -10.035], [-7.606, 0.092, -10.01], [-1.506, 0.052, -9.98], [-6.05, 0.072, -9.035], [-3.057, 0.058, -8.995], [-6.066, 2.883, -8.982], [-9.104, 0.085, -8.956], [-3.056, 2.876, -8.909], [-9.117, 2.92, -8.846], [-4.579, 2.917, -7.876], [-7.567, 2.93, -7.868], [-1.536, 2.921, -7.835], [-6.071, 5.758, -7.04], [-3.047, 5.744, -7.031], [-9.11, 5.734, -7.03], [-4.568, 4.533, -7.017], [-7.568, 4.542, -7.002], [-1.534, 4.541, -6.987], [-7.57, 1.345, -6.893], [-4.567, 1.342, -6.892], [-1.533, 1.333, -6.878], [-3.046, 0.152, -5.057], [0.006, 0.151, -5.064], [-6.073, 0.154, -5.056], [-3.038, 2.77, -4.931], [0.0, 2.77, -4.931], [-6.076, 2.77, -4.931], [-1.519, 1.561, -4.864], [-7.596, 1.561, -4.864], [-4.557, 1.561, -4.864], [-3.038, 4.38, -4.054], [0.0, 4.38, -4.054], [-6.076, 4.38, -4.054], [-1.519, 4.423, -3.02], [-7.596, 4.423, -3.02], [-4.557, 4.423, -3.02], [-1.519, 1.426, -2.931], [-7.596, 1.426, -2.931], [-4.557, 1.426, -2.931], [0.0, 1.469, -1.897], [-6.076, 1.469, -1.897], [-3.038, 1.469, -1.897], [-1.519, 4.288, -1.087], [-7.596, 4.288, -1.087], [-4.557, 4.288, -1.087], [0.0, 3.079, -1.02], [-6.076, 3.079, -1.02], [-3.038, 3.079, -1.02], [0.0, 5.69, -0.913], [-6.076, 5.69, -0.913], [-3.038, 5.69, -0.913], [-1.519, 4.504, 0.913], [-7.596, 4.504, 0.913], [-4.557, 4.504, 0.913], [-1.519, 1.308, 1.02], [-7.596, 1.308, 1.02], [-4.557, 1.308, 1.02], [0.0, 0.099, 1.087], [-6.076, 0.099, 1.087], [-3.038, 0.099, 1.087], [-1.519, 2.918, 1.897], [-7.596, 2.918, 1.897], [-4.557, 2.918, 1.897], [0.0, 2.961, 2.931], [-6.076, 2.961, 2.931], [-3.038, 2.961, 2.931], [0.0, 5.772, 3.02], [-6.076, 5.772, 3.02], [-3.038, 5.772, 3.02], [-7.596, 0.006, 4.054], [-4.557, 0.006, 4.054], [-1.519, 0.006, 4.054], [0.0, 2.826, 4.864], [-6.076, 2.826, 4.864], [-3.038, 2.826, 4.864], [-7.596, 1.616, 4.931], [-4.557, 1.616, 4.931], [-1.519, 1.616, 4.931], [-7.599, 4.233, 5.056], [-4.562, 4.236, 5.065], [-1.511, 4.235, 5.058], [-3.021, 3.051, 6.88], [-9.106, 3.043, 6.891], [-6.102, 3.04, 6.893], [-3.023, 5.652, 6.992], [-6.104, 5.652, 7.004], [-9.106, 5.659, 7.014], [-4.564, 4.461, 7.031], [-1.511, 4.449, 7.033], [-7.603, 4.436, 7.04], [-3.018, 1.465, 7.839], [-9.095, 1.467, 7.873], [-6.105, 1.457, 7.868], [-4.556, 1.467, 8.844], [-1.498, 1.504, 8.913], [-4.566, 4.301, 8.956], [-7.609, 1.5, 8.978], [-1.496, 4.326, 9.0], [-7.621, 4.316, 9.032], [-3.05, 4.336, 9.982], [-6.065, 4.301, 10.01], [-0.012, 4.442, 10.041], [-4.54, 1.42, 10.755], [-6.013, 0.12, 10.875], [-3.043, 0.14, 10.875], [-3.079, 2.721, 10.87], [-1.6, 1.459, 10.829], [-6.024, 2.716, 10.967], [-7.498, 1.38, 10.925], [-0.034, 0.244, 10.99], [-0.07, 2.909, 11.184], [-0.073, 3.109, 13.056], [-4.645, 0.078, 13.379], [-0.098, 5.69, 13.422], [-2.23, 1.567, 13.487], [-7.12, 1.546, 13.513], [-6.961, 4.361, 13.525], [-4.638, 2.893, 13.547], [-2.371, 4.274, 13.552], [-0.781, 1.5, 15.717], [-3.086, 0.109, 15.728], [-0.825, 4.448, 15.725], [-7.658, 3.004, 15.769], [-5.442, 1.496, 15.751], [-7.662, 5.801, 15.531], [-5.359, 4.396, 15.759], [-3.114, 2.927, 15.585], [-1.545, 0.089, 17.839], [-3.821, 1.533, 17.903], [-1.537, 2.98, 17.876], [-3.806, 4.429, 17.909], [-6.084, 2.965, 17.836], [-8.392, 4.447, 17.91], [-6.094, 0.061, 17.912], [-8.375, 1.523, 17.895], [0.015, 2.971, 20.079], [-2.257, 4.423, 20.08], [0.015, 0.07, 20.08], [-2.256, 1.527, 20.074], [-4.544, 0.067, 20.08], [-6.826, 1.524, 20.084], [-4.542, 2.974, 20.08], [-6.828, 4.423, 20.089], [-7.54, 0.042, 22.322], [-0.69, 1.501, 22.251], [-7.548, 2.973, 22.281], [-0.709, 4.428, 22.269], [-3.001, 2.975, 22.324], [-5.261, 4.414, 22.261], [-2.99, 0.079, 22.252], [-5.278, 1.522, 22.255]]}, "structure_relaxed_in_r2scan": {"lattice_angstrom": [[0.0, 5.808, 0.0], [-9.115, 0.0, 0.0], [4.699, 1.715, 40.288]], "species": ["Cr", "Pt", "Cr", "Pt", "Pt", "Pt", "Pt", "Pt", "Pt", "Pt", "Pt", "Pt", "Pt", "Pt", "Pt", "Cr", "O", "Ga", "O", "O", "Ga", "O", "O", "O", "Ga", "Ga", "Ga", "Ga", "O", "O", "O", "O", "O", "O", "Ga", "Ga", "Ga", "Ga", "Ga", "Ga", "O", "O", "O", "O", "O", "O", "O", "O", "O", "O", "O", "O", "Ga", "Ga", "Ga", "Ga", "Ga", "Ga", "O", "O", "O", "O", "O", "O", "Ga", "Ga", "Ga", "Ga", "Ga", "Ga", "O", "O", "O", "O", "O", "O", "O", "O", "O", "O", "O", "O", "Ga", "Ga", "Ga", "Ga", "Ga", "Ga", "O", "O", "O", "O", "O", "O", "Ga", "Ga", "Ga", "Ga", "Ga", "Ga", "O", "O", "O", "O", "O", "O", "O", "O", "O", "O", "O", "O", "Ga", "Ga", "Ga", "Ga", "Ga", "Ga", "O", "O", "O", "O", "O", "O", "Ga", "Ga", "Ga", "Ga", "O", "O", "O", "Ga", "O", "Ga", "O", "O", "Cr", "Pt", "Pt", "Pt", "Pt", "Pt", "Pt", "Pt", "Pt", "Pt", "Pt", "Pt", "Pt", "Cr", "Pt", "Cr", "Cr", "Pt", "Pt", "Pt", "Cr", "Pt", "Pt", "Pt", "Cr", "Pt", "Pt", "Pt", "Cr", "Pt", "Pt", "Pt", "Cr", "Pt", "Pt", "Pt", "Cr", "Pt", "Pt", "Pt"], "cartesian_positions_angstrom": [[-1.442, 1.325, -15.713], [-8.295, -0.12, -15.791], [-6.006, 4.233, -15.695], [-8.261, 2.794, -15.781], [-6.012, 1.33, -15.691], [-3.779, 5.673, -15.667], [-1.483, 4.215, -15.761], [-3.755, 2.773, -15.66], [-2.1, -0.051, -13.562], [-8.957, 1.357, -13.579], [-6.706, -0.176, -13.557], [-6.647, 2.826, -13.499], [-2.185, 2.73, -13.48], [-4.392, 4.315, -13.429], [-9.001, 4.191, -13.463], [-4.463, 1.308, -13.177], [-4.5, 1.531, -11.171], [-6.155, 2.96, -10.91], [-4.537, 4.157, -10.991], [-7.652, 1.676, -10.889], [-2.979, 2.936, -10.817], [-1.488, 1.677, -10.868], [-7.628, 4.25, -10.815], [-1.518, 4.241, -10.834], [-0.008, 2.984, -10.734], [-4.55, -0.011, -10.072], [-7.605, 0.074, -9.981], [-1.513, 0.06, -9.981], [-6.04, 0.063, -9.009], [-3.069, 0.058, -8.993], [-6.052, 2.889, -8.937], [-9.119, 0.075, -8.937], [-3.06, 2.887, -8.886], [-9.122, 2.922, -8.816], [-4.572, 2.932, -7.853], [-7.564, 2.933, -7.866], [-1.542, 2.932, -7.828], [-6.067, 5.76, -7.046], [-3.051, 5.755, -7.04], [-9.113, 5.734, -7.03], [-4.563, 4.54, -6.971], [-7.57, 4.546, -6.984], [-1.541, 4.548, -6.962], [-7.576, 1.344, -6.873], [-4.564, 1.346, -6.866], [-1.535, 1.336, -6.86], [-3.044, 0.16, -5.034], [0.005, 0.158, -5.045], [-6.076, 0.16, -5.035], [-3.038, 2.77, -4.931], [0.0, 2.77, -4.931], [-6.076, 2.77, -4.931], [-1.519, 1.561, -4.864], [-7.596, 1.561, -4.864], [-4.557, 1.561, -4.864], [-3.038, 4.38, -4.054], [0.0, 4.38, -4.054], [-6.076, 4.38, -4.054], [-1.519, 4.423, -3.02], [-7.596, 4.423, -3.02], [-4.557, 4.423, -3.02], [-1.519, 1.426, -2.931], [-7.596, 1.426, -2.931], [-4.557, 1.426, -2.931], [0.0, 1.469, -1.897], [-6.076, 1.469, -1.897], [-3.038, 1.469, -1.897], [-1.519, 4.288, -1.087], [-7.596, 4.288, -1.087], [-4.557, 4.288, -1.087], [0.0, 3.079, -1.02], [-6.076, 3.079, -1.02], [-3.038, 3.079, -1.02], [0.0, 5.69, -0.913], [-6.076, 5.69, -0.913], [-3.038, 5.69, -0.913], [-1.519, 4.504, 0.913], [-7.596, 4.504, 0.913], [-4.557, 4.504, 0.913], [-1.519, 1.308, 1.02], [-7.596, 1.308, 1.02], [-4.557, 1.308, 1.02], [0.0, 0.099, 1.087], [-6.076, 0.099, 1.087], [-3.038, 0.099, 1.087], [-1.519, 2.918, 1.897], [-7.596, 2.918, 1.897], [-4.557, 2.918, 1.897], [0.0, 2.961, 2.931], [-6.076, 2.961, 2.931], [-3.038, 2.961, 2.931], [0.0, 5.772, 3.02], [-6.076, 5.772, 3.02], [-3.038, 5.772, 3.02], [-7.596, 0.006, 4.054], [-4.557, 0.006, 4.054], [-1.519, 0.006, 4.054], [0.0, 2.826, 4.864], [-6.076, 2.826, 4.864], [-3.038, 2.826, 4.864], [-7.596, 1.616, 4.931], [-4.557, 1.616, 4.931], [-1.519, 1.616, 4.931], [-7.597, 4.226, 5.035], [-4.562, 4.229, 5.046], [-1.514, 4.226, 5.034], [-3.021, 3.049, 6.86], [-9.11, 3.039, 6.867], [-6.098, 3.042, 6.873], [-3.016, 5.646, 6.962], [-6.103, 5.648, 6.983], [-9.11, 5.654, 6.971], [-4.56, 4.46, 7.031], [-1.506, 4.44, 7.04], [-7.606, 4.434, 7.046], [-3.014, 1.454, 7.829], [-9.101, 1.454, 7.855], [-6.109, 1.453, 7.864], [-4.551, 1.464, 8.814], [-1.497, 1.497, 8.888], [-4.554, 4.309, 8.937], [-7.62, 1.495, 8.937], [-1.488, 4.327, 8.993], [-7.632, 4.322, 9.009], [-3.045, 4.325, 9.981], [-6.067, 4.31, 9.983], [-0.008, 4.394, 10.072], [-4.55, 1.402, 10.731], [-6.044, 0.135, 10.817], [-3.041, 0.145, 10.833], [-3.072, 2.709, 10.869], [-1.58, 1.449, 10.821], [-6.021, 2.709, 10.892], [-7.517, 1.423, 10.909], [-0.02, 0.226, 10.993], [-0.052, 2.851, 11.171], [-0.088, 3.062, 13.177], [-4.664, 0.171, 13.467], [-0.157, 5.856, 13.431], [-2.362, 1.632, 13.479], [-7.019, 1.539, 13.5], [-6.958, 4.539, 13.559], [-4.707, 3.003, 13.58], [-2.45, 4.412, 13.564], [-0.796, 1.59, 15.662], [-3.067, 0.146, 15.763], [-0.771, 4.496, 15.668], [-7.653, 3.032, 15.693], [-5.404, 1.567, 15.782], [-7.659, 5.937, 15.696], [-5.37, 4.481, 15.792], [-3.108, 3.035, 15.716], [-1.514, 0.136, 17.902], [-3.764, 1.592, 17.945], [-1.511, 3.049, 17.878], [-3.784, 4.511, 17.976], [-6.063, 3.032, 17.934], [-8.358, 4.492, 17.919], [-6.062, 0.14, 17.961], [-8.352, 1.583, 17.898], [0.074, 3.038, 20.145], [-2.173, 4.467, 20.154], [0.074, 0.133, 20.144], [-2.192, 1.603, 20.161], [-4.484, 0.134, 20.145], [-6.795, 1.607, 20.136], [-4.484, 3.037, 20.145], [-6.775, 4.472, 20.129], [-7.453, 0.132, 22.388], [-0.609, 1.584, 22.37], [-7.456, 3.027, 22.412], [-0.615, 4.492, 22.392], [-2.904, 3.044, 22.356], [-5.203, 4.483, 22.345], [-2.905, 0.127, 22.328], [-5.183, 1.564, 22.314]]}}, {"contact_face": "(100)", "contact_strains_percent": [-1.4, -5.7], "area_angstrom2": 70.6, "formula": "Cr15Ga64O96Pt55", "electron_barrier_eV": 1.22, "hole_barrier_eV": 2.97, "interface_energy_J_per_m2": 2.28, "k_mesh": [4, 4, 1], "largest_force_eV_per_angstrom": 0.058, "relaxation_settled": true, "thickest_mixed_layer_angstrom": 0.0, "contact_atoms": 70, "contact_atoms_over_3.6_angstrom_from_the_semiconductors": 50, "structure_from_the_learned_potential": {"lattice_angstrom": [[6.077, 5.808, 0.0], [-6.077, 5.808, 0.0], [1.91, 3.132, 38.674]], "species": ["Pt", "Pt", "Pt", "Pt", "Pt", "Cr", "Cr", "Cr", "Cr", "Cr", "Pt", "Pt", "Pt", "Pt", "Pt", "Pt", "Pt", "Pt", "Pt", "Pt", "O", "O", "O", "O", "O", "O", "O", "Ga", "Ga", "Ga", "Ga", "O", "Ga", "Ga", "Ga", "Ga", "O", "O", "O", "O", "O", "O", "O", "O", "Ga", "Ga", "Ga", "Ga", "Ga", "Ga", "Ga", "Ga", "O", "O", "O", "O", "O", "O", "O", "O", "O", "O", "O", "O", "O", "O", "O", "O", "Ga", "Ga", "Ga", "Ga", "Ga", "Ga", "Ga", "Ga", "O", "O", "O", "O", "O", "O", "O", "O", "Ga", "Ga", "Ga", "Ga", "Ga", "Ga", "Ga", "Ga", "O", "O", "O", "O", "O", "O", "O", "O", "O", "O", "O", "O", "O", "O", "O", "O", "Ga", "Ga", "Ga", "Ga", "Ga", "Ga", "Ga", "Ga", "O", "O", "O", "O", "O", "O", "O", "O", "Ga", "Ga", "Ga", "Ga", "Ga", "Ga", "Ga", "Ga", "O", "O", "O", "O", "O", "O", "O", "O", "O", "O", "O", "O", "O", "O", "O", "O", "Ga", "Ga", "Ga", "Ga", "Ga", "Ga", "Ga", "Ga", "O", "O", "O", "O", "O", "O", "O", "O", "Ga", "Ga", "Ga", "Ga", "O", "Ga", "Ga", "Ga", "Ga", "O", "O", "O", "O", "O", "O", "O", "Pt", "Pt", "Pt", "Pt", "Pt", "Pt", "Pt", "Pt", "Pt", "Pt", "Cr", "Cr", "Cr", "Cr", "Cr", "Pt", "Pt", "Pt", "Pt", "Pt", "Pt", "Pt", "Pt", "Pt", "Pt", "Pt", "Pt", "Pt", "Pt", "Pt", "Pt", "Pt", "Pt", "Pt", "Pt", "Cr", "Cr", "Cr", "Cr", "Cr", "Pt", "Pt", "Pt", "Pt", "Pt", "Pt", "Pt", "Pt", "Pt", "Pt"], "cartesian_positions_angstrom": [[-2.016, 4.087, -15.442], [-0.745, 7.564, -15.441], [1.654, 2.912, -15.443], [2.837, 6.396, -15.424], [0.475, 11.097, -15.415], [4.045, 4.106, -15.241], [-0.748, 1.735, -15.239], [-3.233, 6.358, -15.218], [0.464, 5.298, -15.222], [1.658, 8.729, -15.2], [-1.381, 5.822, -13.51], [-2.563, 8.166, -13.507], [-0.2, 3.48, -13.522], [4.688, 5.828, -13.487], [3.448, 8.158, -13.484], [-0.159, 9.312, -13.502], [2.253, 4.645, -13.431], [1.062, 1.201, -13.379], [-3.825, 4.686, -13.376], [1.048, 6.976, -13.358], [1.49, 7.429, -11.04], [1.49, 1.61, -11.061], [1.555, 10.026, -10.99], [1.542, 4.228, -10.981], [-1.506, 1.638, -10.962], [-1.532, 10.038, -10.924], [-1.528, 7.445, -10.911], [-3.01, 2.937, -10.82], [3.049, 2.925, -10.822], [-0.031, 8.737, -10.834], [-0.02, 2.958, -10.821], [-1.519, 4.228, -10.856], [-4.557, 5.833, -10.047], [1.524, 5.839, -10.036], [4.56, 5.845, -10.007], [-1.519, 5.847, -9.971], [3.03, 5.873, -9.001], [0.017, 0.052, -9.006], [-3.066, 5.876, -8.99], [0.027, 5.871, -8.987], [3.023, 8.693, -8.897], [0.013, 8.721, -8.907], [3.019, 2.901, -8.898], [0.019, 2.892, -8.897], [-1.518, 2.925, -7.868], [-1.52, 8.735, -7.87], [1.516, 8.737, -7.837], [1.52, 2.929, -7.828], [3.037, 5.75, -7.038], [0.001, 11.554, -7.039], [-3.043, 5.747, -7.035], [0.003, 5.748, -7.033], [-1.52, 4.543, -7.014], [4.557, 4.543, -7.009], [-4.559, 4.538, -6.973], [1.522, 4.541, -6.97], [4.56, 7.149, -6.895], [-1.519, 7.152, -6.896], [1.519, 7.149, -6.877], [-4.559, 7.146, -6.875], [-3.032, 5.961, -5.057], [-0.004, 0.152, -5.057], [-0.005, 5.961, -5.056], [3.043, 5.962, -5.056], [-3.038, 8.578, -4.931], [0.0, 2.77, -4.931], [0.0, 8.578, -4.931], [3.038, 8.578, -4.931], [-1.519, 7.369, -4.864], [1.519, 1.561, -4.864], [1.519, 7.369, -4.864], [-1.519, 1.561, -4.864], [-3.038, 4.38, -4.054], [0.0, 10.188, -4.054], [0.0, 4.38, -4.054], [3.038, 4.38, -4.054], [-1.519, 4.423, -3.02], [-4.557, 4.423, -3.02], [1.519, 4.423, -3.02], [4.557, 4.423, -3.02], [-1.519, 7.234, -2.931], [-4.557, 7.234, -2.931], [1.519, 7.234, -2.931], [4.557, 7.234, -2.931], [0.0, 7.276, -1.897], [-3.038, 7.276, -1.897], [3.038, 7.276, -1.897], [0.0, 1.469, -1.897], [-1.519, 4.288, -1.087], [1.519, 10.096, -1.087], [1.519, 4.288, -1.087], [-1.519, 10.096, -1.087], [0.0, 3.079, -1.02], [-3.038, 3.079, -1.02], [3.038, 3.079, -1.02], [0.0, 8.886, -1.02], [0.0, 5.69, -0.913], [-3.038, 5.69, -0.913], [3.038, 5.69, -0.913], [0.0, 11.498, -0.913], [-1.519, 4.504, 0.913], [-4.557, 4.504, 0.913], [1.519, 4.504, 0.913], [4.557, 4.504, 0.913], [-1.519, 7.116, 1.02], [-4.557, 7.116, 1.02], [1.519, 7.116, 1.02], [4.557, 7.116, 1.02], [0.0, 5.907, 1.087], [-3.038, 5.907, 1.087], [3.038, 5.907, 1.087], [0.0, 0.099, 1.087], [-1.519, 2.918, 1.897], [1.519, 8.726, 1.897], [1.519, 2.918, 1.897], [-1.519, 8.726, 1.897], [0.0, 2.961, 2.931], [-3.038, 2.961, 2.931], [3.038, 2.961, 2.931], [0.0, 8.769, 2.931], [0.0, 5.772, 3.02], [-3.038, 5.772, 3.02], [3.038, 5.772, 3.02], [0.0, 11.58, 3.02], [1.519, 5.814, 4.054], [-1.519, 5.814, 4.054], [4.557, 5.814, 4.054], [-4.557, 5.814, 4.054], [0.0, 2.826, 4.864], [3.038, 8.634, 4.864], [-3.038, 8.634, 4.864], [0.0, 8.634, 4.864], [1.519, 1.616, 4.931], [-1.519, 1.616, 4.931], [-1.519, 7.424, 4.931], [1.519, 7.424, 4.931], [1.524, 4.234, 5.057], [-1.523, 4.233, 5.057], [-1.524, 10.041, 5.057], [1.524, 10.042, 5.057], [0.003, 8.855, 6.876], [-0.0, 3.045, 6.878], [3.039, 3.042, 6.897], [-3.04, 3.044, 6.896], [-0.004, 5.652, 6.971], [0.001, 11.464, 6.974], [-3.038, 5.65, 7.011], [3.039, 5.649, 7.016], [1.514, 4.447, 7.033], [4.562, 4.448, 7.035], [-1.52, 4.444, 7.038], [-4.56, 4.448, 7.039], [0.001, 7.265, 7.828], [0.003, 1.458, 7.837], [-3.037, 7.267, 7.868], [3.04, 7.268, 7.869], [-1.5, 7.291, 8.897], [1.502, 7.3, 8.896], [-4.569, 7.278, 8.904], [-1.503, 1.499, 8.901], [1.493, 4.322, 8.988], [-1.49, 10.126, 8.99], [-1.508, 4.318, 9.002], [1.504, 10.142, 9.005], [3.039, 4.348, 9.973], [-3.039, 4.349, 10.009], [-0.002, 4.352, 10.041], [0.002, 10.169, 10.049], [3.034, 5.967, 10.859], [-1.532, 7.272, 10.82], [1.536, 7.238, 10.819], [-4.525, 7.264, 10.83], [4.526, 7.256, 10.823], [-3.03, 8.558, 10.912], [-3.024, 5.965, 10.924], [3.023, 8.557, 10.964], [-0.023, 5.961, 10.988], [-0.034, 0.165, 10.999], [0.034, 2.756, 11.037], [0.028, 8.577, 11.051], [0.515, 3.178, 13.356], [5.39, 5.465, 13.387], [0.51, 8.947, 13.387], [-0.684, 5.508, 13.433], [-4.352, 6.647, 13.505], [-1.884, 1.992, 13.501], [-3.119, 4.322, 13.494], [1.772, 6.664, 13.526], [-1.942, 7.791, 13.529], [2.948, 4.323, 13.515], [-0.09, 1.415, 15.204], [1.098, 4.842, 15.224], [-1.28, 9.595, 15.224], [2.304, 8.406, 15.241], [-2.488, 6.03, 15.247], [-4.982, 4.862, 15.42], [-1.267, 3.755, 15.429], [-0.083, 7.234, 15.448], [2.311, 2.584, 15.446], [3.582, 6.057, 15.448], [0.523, 8.959, 17.398], [-0.692, 5.485, 17.388], [-1.904, 2.0, 17.367], [2.955, 4.317, 17.383], [-4.34, 6.631, 17.361], [5.389, 5.479, 17.379], [-1.916, 7.801, 17.367], [-3.122, 4.316, 17.359], [1.743, 6.641, 17.367], [0.52, 3.155, 17.388], [-4.94, 4.905, 19.342], [-0.086, 7.217, 19.347], [-1.3, 3.736, 19.339], [3.562, 6.064, 19.331], [2.341, 2.567, 19.337], [-1.302, 9.541, 19.339], [-2.517, 6.059, 19.338], [2.342, 8.377, 19.335], [1.13, 4.897, 19.344], [-0.087, 1.407, 19.341], [0.526, 8.962, 21.297], [-0.691, 5.472, 21.31], [-1.904, 1.987, 21.29], [2.957, 4.321, 21.278], [-4.333, 6.649, 21.32], [5.396, 5.478, 21.313], [-1.909, 7.8, 21.302], [-3.117, 4.317, 21.293], [1.737, 6.638, 21.315], [0.526, 3.154, 21.321]]}, "structure_relaxed_in_r2scan": {"lattice_angstrom": [[6.077, 5.808, 0.0], [-6.077, 5.808, 0.0], [1.864, 3.134, 39.047]], "species": ["Pt", "Pt", "Pt", "Pt", "Pt", "Cr", "Cr", "Cr", "Cr", "Cr", "Pt", "Pt", "Pt", "Pt", "Pt", "Pt", "Pt", "Pt", "Pt", "Pt", "O", "O", "O", "O", "O", "O", "O", "Ga", "Ga", "Ga", "Ga", "O", "Ga", "Ga", "Ga", "Ga", "O", "O", "O", "O", "O", "O", "O", "O", "Ga", "Ga", "Ga", "Ga", "Ga", "Ga", "Ga", "Ga", "O", "O", "O", "O", "O", "O", "O", "O", "O", "O", "O", "O", "O", "O", "O", "O", "Ga", "Ga", "Ga", "Ga", "Ga", "Ga", "Ga", "Ga", "O", "O", "O", "O", "O", "O", "O", "O", "Ga", "Ga", "Ga", "Ga", "Ga", "Ga", "Ga", "Ga", "O", "O", "O", "O", "O", "O", "O", "O", "O", "O", "O", "O", "O", "O", "O", "O", "Ga", "Ga", "Ga", "Ga", "Ga", "Ga", "Ga", "Ga", "O", "O", "O", "O", "O", "O", "O", "O", "Ga", "Ga", "Ga", "Ga", "Ga", "Ga", "Ga", "Ga", "O", "O", "O", "O", "O", "O", "O", "O", "O", "O", "O", "O", "O", "O", "O", "O", "Ga", "Ga", "Ga", "Ga", "Ga", "Ga", "Ga", "Ga", "O", "O", "O", "O", "O", "O", "O", "O", "Ga", "Ga", "Ga", "Ga", "O", "Ga", "Ga", "Ga", "Ga", "O", "O", "O", "O", "O", "O", "O", "Pt", "Pt", "Pt", "Pt", "Pt", "Pt", "Pt", "Pt", "Pt", "Pt", "Cr", "Cr", "Cr", "Cr", "Cr", "Pt", "Pt", "Pt", "Pt", "Pt", "Pt", "Pt", "Pt", "Pt", "Pt", "Pt", "Pt", "Pt", "Pt", "Pt", "Pt", "Pt", "Pt", "Pt", "Pt", "Cr", "Cr", "Cr", "Cr", "Cr", "Pt", "Pt", "Pt", "Pt", "Pt", "Pt", "Pt", "Pt", "Pt", "Pt"], "cartesian_positions_angstrom": [[-1.98, 4.086, -15.494], [-0.73, 7.563, -15.487], [1.678, 2.906, -15.478], [2.87, 6.397, -15.495], [0.497, 11.102, -15.482], [4.099, 4.092, -15.433], [-0.743, 1.757, -15.436], [-3.181, 6.402, -15.433], [0.477, 5.26, -15.432], [1.679, 8.733, -15.43], [-1.354, 5.818, -13.54], [-2.55, 8.164, -13.515], [-0.167, 3.477, -13.53], [4.712, 5.828, -13.566], [3.489, 8.15, -13.501], [-0.138, 9.321, -13.513], [2.269, 4.664, -13.491], [1.09, 1.174, -13.412], [-3.79, 4.665, -13.512], [1.07, 6.991, -13.476], [1.499, 7.441, -10.987], [1.492, 1.624, -11.016], [1.545, 10.018, -10.927], [1.544, 4.214, -10.933], [-1.519, 1.656, -10.914], [-1.522, 10.03, -10.882], [-1.529, 7.46, -10.91], [-3.026, 2.938, -10.796], [3.049, 2.938, -10.801], [-0.012, 8.746, -10.817], [-0.013, 2.947, -10.805], [-1.516, 4.224, -10.866], [-4.561, 5.837, -10.03], [1.52, 5.842, -10.027], [4.556, 5.848, -10.005], [-1.522, 5.85, -9.992], [3.028, 5.869, -8.977], [0.009, 0.057, -8.98], [-3.056, 5.875, -8.975], [0.012, 5.864, -8.976], [3.028, 8.704, -8.866], [0.009, 8.714, -8.877], [3.024, 2.897, -8.871], [0.014, 2.903, -8.872], [-1.517, 2.93, -7.853], [-1.519, 8.74, -7.857], [1.516, 8.742, -7.831], [1.519, 2.934, -7.824], [3.036, 5.75, -7.037], [0.001, 11.554, -7.038], [-3.041, 5.748, -7.036], [0.001, 5.748, -7.036], [-1.519, 4.542, -6.975], [4.555, 4.542, -6.975], [-4.558, 4.54, -6.95], [1.519, 4.541, -6.948], [4.56, 7.148, -6.871], [-1.518, 7.152, -6.872], [1.516, 7.15, -6.86], [-4.559, 7.149, -6.859], [-3.035, 5.968, -5.036], [-0.004, 0.16, -5.036], [-0.004, 5.969, -5.036], [3.042, 5.969, -5.036], [-3.038, 8.578, -4.931], [0.0, 2.77, -4.931], [0.0, 8.578, -4.931], [3.038, 8.578, -4.931], [-1.519, 7.369, -4.864], [1.519, 1.561, -4.864], [1.519, 7.369, -4.864], [-1.519, 1.561, -4.864], [-3.038, 4.38, -4.054], [0.0, 10.188, -4.054], [0.0, 4.38, -4.054], [3.038, 4.38, -4.054], [-1.519, 4.423, -3.02], [-4.557, 4.423, -3.02], [1.519, 4.423, -3.02], [4.557, 4.423, -3.02], [-1.519, 7.234, -2.931], [-4.557, 7.234, -2.931], [1.519, 7.234, -2.931], [4.557, 7.234, -2.931], [0.0, 7.276, -1.897], [-3.038, 7.276, -1.897], [3.038, 7.276, -1.897], [0.0, 1.469, -1.897], [-1.519, 4.288, -1.087], [1.519, 10.096, -1.087], [1.519, 4.288, -1.087], [-1.519, 10.096, -1.087], [0.0, 3.079, -1.02], [-3.038, 3.079, -1.02], [3.038, 3.079, -1.02], [0.0, 8.886, -1.02], [0.0, 5.69, -0.913], [-3.038, 5.69, -0.913], [3.038, 5.69, -0.913], [0.0, 11.498, -0.913], [-1.519, 4.504, 0.913], [-4.557, 4.504, 0.913], [1.519, 4.504, 0.913], [4.557, 4.504, 0.913], [-1.519, 7.116, 1.02], [-4.557, 7.116, 1.02], [1.519, 7.116, 1.02], [4.557, 7.116, 1.02], [0.0, 5.907, 1.087], [-3.038, 5.907, 1.087], [3.038, 5.907, 1.087], [0.0, 0.099, 1.087], [-1.519, 2.918, 1.897], [1.519, 8.726, 1.897], [1.519, 2.918, 1.897], [-1.519, 8.726, 1.897], [0.0, 2.961, 2.931], [-3.038, 2.961, 2.931], [3.038, 2.961, 2.931], [0.0, 8.769, 2.931], [0.0, 5.772, 3.02], [-3.038, 5.772, 3.02], [3.038, 5.772, 3.02], [0.0, 11.58, 3.02], [1.519, 5.814, 4.054], [-1.519, 5.814, 4.054], [4.557, 5.814, 4.054], [-4.557, 5.814, 4.054], [0.0, 2.826, 4.864], [3.038, 8.634, 4.864], [-3.038, 8.634, 4.864], [0.0, 8.634, 4.864], [1.519, 1.616, 4.931], [-1.519, 1.616, 4.931], [-1.519, 7.424, 4.931], [1.519, 7.424, 4.931], [1.523, 4.227, 5.036], [-1.522, 4.227, 5.037], [-1.522, 10.035, 5.036], [1.523, 10.035, 5.037], [0.001, 8.852, 6.859], [0.001, 3.046, 6.86], [3.04, 3.042, 6.872], [-3.041, 3.044, 6.872], [-0.0, 5.649, 6.944], [0.001, 11.462, 6.947], [-3.035, 5.652, 6.975], [3.04, 5.651, 6.975], [1.519, 4.445, 7.035], [4.561, 4.446, 7.036], [-1.518, 4.444, 7.037], [-4.558, 4.448, 7.037], [-0.0, 7.257, 7.822], [0.003, 1.452, 7.829], [-3.036, 7.262, 7.857], [3.038, 7.262, 7.855], [-1.503, 7.293, 8.871], [1.503, 7.288, 8.868], [-4.566, 7.285, 8.873], [-1.507, 1.489, 8.868], [1.506, 4.332, 8.974], [-1.5, 10.128, 8.975], [-1.507, 4.326, 8.977], [1.51, 10.139, 8.979], [3.041, 4.346, 9.99], [-3.036, 4.347, 10.002], [0.0, 4.351, 10.026], [0.004, 10.164, 10.03], [3.033, 5.97, 10.866], [-1.531, 7.258, 10.805], [1.534, 7.248, 10.802], [-4.543, 7.257, 10.812], [4.544, 7.257, 10.803], [-3.03, 8.546, 10.909], [-3.036, 5.973, 10.879], [3.037, 8.542, 10.913], [-0.026, 5.975, 10.942], [-0.024, 0.172, 10.932], [0.025, 2.75, 10.986], [0.032, 8.568, 11.014], [0.507, 3.161, 13.463], [5.366, 5.486, 13.498], [0.483, 8.978, 13.405], [-0.692, 5.487, 13.47], [-4.364, 6.638, 13.501], [-1.91, 2.002, 13.497], [-3.137, 4.322, 13.556], [1.746, 6.674, 13.516], [-1.952, 7.792, 13.51], [2.932, 4.331, 13.528], [-0.1, 1.418, 15.419], [1.102, 4.892, 15.42], [-1.315, 9.558, 15.422], [2.319, 8.393, 15.425], [-2.523, 6.058, 15.422], [-4.996, 4.859, 15.473], [-1.288, 3.76, 15.482], [-0.098, 7.241, 15.467], [2.305, 2.588, 15.476], [3.557, 6.061, 15.483], [0.496, 8.962, 17.523], [-0.7, 5.487, 17.509], [-1.926, 2.001, 17.482], [2.935, 4.32, 17.5], [-4.358, 6.637, 17.471], [5.372, 5.485, 17.502], [-1.931, 7.802, 17.466], [-3.141, 4.322, 17.474], [1.722, 6.645, 17.467], [0.502, 3.153, 17.505], [-4.954, 4.908, 19.524], [-0.101, 7.217, 19.526], [-1.318, 3.737, 19.517], [3.545, 6.07, 19.51], [2.322, 2.568, 19.514], [-1.317, 9.546, 19.518], [-2.533, 6.063, 19.511], [2.327, 8.384, 19.513], [1.116, 4.901, 19.522], [-0.099, 1.414, 19.525], [0.507, 8.964, 21.538], [-0.707, 5.476, 21.547], [-1.933, 1.991, 21.529], [2.946, 4.323, 21.513], [-4.352, 6.648, 21.567], [5.374, 5.483, 21.567], [-1.928, 7.801, 21.536], [-3.136, 4.324, 21.532], [1.721, 6.64, 21.57], [0.506, 3.154, 21.562]]}}], "notes_on_the_results": {"notes": ["the search could add or remove atoms at the chemical potentials given, as if from a reservoir, and the interface energy includes what that gained; had the two crystals been their only source, with pure elements left over, the same cells would give 2.48 J/m², or less if those elements reacted in turn", "the valence edge is the highest level on the k-mesh, without spin–orbit coupling, so the gap and the hole barrier may be a little over this method's converged values", "the learned potential has no spin; in r²SCAN the moments were started parallel, and some may have turned over; no other start was tried, though another order may lie lower, and the real crystal may be antiferromagnetic or nonmagnetic"]}, "run_times": ["structure search with the learned potential PET-MAD, 3 runs (176 to 230 atoms): 856 to 1,016 s each on 16 vCPUs (AMD EPYC).", "r²SCAN relaxation, 2 runs (176 to 230 atoms): 1,333 to 2,053 s each on 16 vCPUs (Intel Xeon).", "r²SCAN single point (176 atoms): 4,858 s on 60 vCPUs (Intel Xeon).", "r²SCAN single point (230 atoms): 889 s on 60 vCPUs (Intel Xeon).", "r²SCAN relaxation of the bulk contact, strained and unstrained, in the DFT code, 2 runs (4 atoms): 84 to 103 s each on 4 vCPUs (AMD EPYC)."]}